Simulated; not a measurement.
{"formula": "BeZnSi2As4", "space_group": "I-4", "property": "point defect", "of": {"defect": "Zn vacancy"}, "method": {"name": "HSE06 supercell at one k-point, with the atoms held where r²SCAN left them after a search in PBEsol, and corrected for its size", "program": "VASP 6.6.1, with our DFT code for the band gap and the permittivities, and pydefect 0.10.1 for the correction", "known_error": "This sort of defect wasn't checked systematically, but donors' levels deeper than 0.1 eV were 0.3 eV from measured ones on average, and anion vacancies' 0.5 eV."}, "notes": ["Charges from +2 to −2 were calculated, in a supercell of 48 atoms whose images lie 10.2 Å apart. There, at one mean-value k-point, away from Γ, VASP relaxed eleven defect structures with PBEsol, and then, with r²SCAN, the best at each charge that the defect held. A relaxation stops, often at its first step in the second functional, once it is predicted to gain under 4 meV more in the first or 8 meV in the second, and that gain is counted. One that runs out of steps may have up to 50 meV left. The size correction (after Kumagai and Oba) uses a static permittivity of 11.5 to 11.7 by axis.", "At a charge of 0 or above, the vacancy's holes can bond the anions around it in many ways. So further starting structures brought those anions together, or moved one towards the empty site. The most promising new structures, if any, were also relaxed in r²SCAN, and count where it finds them clearly lower. A still lower one isn't ruled out.", "The remaining notes are on the crystal's structure and ground state.", "The gap in r²SCAN is typically 20 to 30% too narrow, by our tests."], "caution": "Some of these results are doubtful; see the notes after them.", "structure": {"cell": {"a": 5.464, "c": 10.814}, "sites": [["Be", "2a", 0, 0, 0], ["Zn", "2c", 0, 0.5, 0.25], ["Si", "2b", 0, 0, 0.5], ["Si", "2d", 0, 0.5, 0.75], ["As", "8g", 0.2374, 0.248, 0.8802]], "relaxed_in": "r²SCAN", "starting_structure": "a calculated one from the Open Quantum Materials Database"}, "values": {"host_band_gap_eV": 1.76, "stable_charges": null, "transition_levels": [{"charges": "+2/0", "above_valence_band_eV": null, "below_conduction_band_eV": null}, {"charges": "0/-1", "above_valence_band_eV": null, "below_conduction_band_eV": null}, {"charges": "-1/-2", "above_valence_band_eV": null, "below_conduction_band_eV": null}]}, "ground_state": {"method": "r²SCAN", "program": "our DFT code", "energy_above_hull_meV_per_atom": 10, "magnetic_order": "none"}, "notes_on_the_results": {"notes": ["VASP then ran HSE06 on four of the defect's structures and on the perfect cell, with the atoms held. Those are the states that were stable in r²SCAN or might become so, and the hybrid hasn't tested any other charge. The valence-band top is the perfect cell's highest level, moved by r²SCAN's step from its k-point to the true top, and the gap of 1.8 eV is HSE06's by our DFT code.", "A carrier is widely spread in the hybrid. In so small a cell its exchange with itself and the size correction then make its level too deep, so that isn't settled. In our tests such acceptors came out 0.15 to 0.35 eV deeper than measured.", "As the Fermi level rises through the gap, the defect's charge seems to go from +2 to 0, then −1, then −2. (+2/0) isn't settled: at a charge of 0, a further hole may well be held like the one before it, but this method can't show by how much. The charge of +2 may not be stable at all, since the state at a charge of 0 may lie lower. (0/−1) isn't settled: at a charge of 0, a further hole may well be held like the one before it, but this method can't show by how much. (−1/−2) isn't settled, and came out 0.71 eV above the valence-band top and 1.05 eV below the conduction-band bottom.", "Counting from the valence-band top, the study from r²SCAN's energies, in the same gap, has (+2/−1) at 0.12 eV; (−1/−2) shallow, about 0.2 eV from the valence-band top by a hydrogen-like model.", "At a charge of −2, its 4 nearest As (at first 2.42 Å away) move about 0.2 Å inwards. At a charge of −1, with one unpaired electron and 37% of the atoms' spin on two As, its 4 nearest As (at first 2.42 Å away) move about 0.25 Å inwards. At a charge of +2, one As atom nearby moves 2.2 Å, into the empty site, and then has 3 As at 2.50 Å.", "At a charge of −1 a carrier has a wide orbital, which in so small a cell gains up to 0.14 eV too much by exchange with itself, so it may be bound that much less.", "These further numbers aren't settled. By HSE06's own states, at +2, +1, −1 and −2, (+2/−1) lies 0.03 eV above the valence-band top. The energy of so spread a hole depends on the cell. At its one k-point, the perfect crystal's highest filled level lies 0.17 eV below the valence-band top, and the hole gains up to 0.14 eV by exchange with itself.", "At a charge of +2 it has in effect become As on Zn's site beside a vacancy of As. No barrier to that change was calculated, so a plain vacancy may persist, with other levels. Only the nearest neighbours are listed, so longer bonds may be left out."]}, "run_times": {"this_property": ["Our DFT code, r²SCAN single point (8 atoms, 75 k-points): 8 s on 4 vCPUs (AMD EPYC).", "Our DFT code, HSE06 single point with band energies (8 atoms, 5×5×5 k-mesh, bands at 4 k-points): 80 s on 16 vCPUs (AMD EPYC).", "Our DFT code, r²SCAN single point with band energies (8 atoms, 128 k-points, bands at 4 k-points): 11 s on 4 vCPUs (AMD EPYC).", "Our DFT code, r²SCAN DFPT Γ-point phonons, permittivity and Born charges with their ground state (8 atoms, 128 k-points, 432-point k-mesh for the density and further k-points of its own for the field's response): 55 s on 16 vCPUs (AMD EPYC).", "pydefect, finite-size charge corrections, 12 runs: 2 to 3 s each on 4 vCPUs (AMD EPYC), summing to 33 s.", "Its runs, timed or not, include those on the perfect crystal, and the semilocal search for the defect's structures."]}}